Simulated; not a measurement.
{"formula": "BAs", "crystal": "BAs", "space_group": "F-43m", "property": "how much a point defect lowers the lattice thermal conductivity", "of": {"defect": "Ni between the atoms", "charge": 0, "unpaired_electrons": 0, "masses_amu": {"Ni": 58.7}, "1e20_per_cm3_as_percent_of_the_atoms": 0.14}, "series": ["Defects between the atoms in BAs, at a charge of 0, as scatterers of heat", "Ni between the atoms in BAs, at each charge, as a scatterer of heat", "Ni between the atoms in different crystals, at a charge of 0, as a scatterer of heat"], "method": {"programs": "VASP 6.6.1 for the forces, phono3py 4.13 for three-phonon scattering and the Boltzmann equation, FourPhonon 1.3 for four-phonon scattering, and our own scripts for the sum over the three lowest branches, isotope scattering (by Tamura's formula), relaxations, force constants and T-matrix", "steps": ["The defect's spin and starting structure were taken from a separate search of ours in VASP, among several structures. By that search's energies in r²SCAN, set against HSE06's band edges, this is its stable charge for Fermi levels from 0 to 1.83 eV above the valence-band top, in a gap of 1.83 eV.", "It was relaxed in r²SCAN in supercells of 64 and 216 sites, and from r²SCAN's structure in HSE06 and in PBEsol in 64, each at that method's own lattice constants. Since one k-point can distort a defect in the small supercell, r²SCAN relaxed it there with 4 symmetric ones, and the force that one alone then leaves was taken out of the other two methods' relaxations. Its distances and stretching constants are given for the large supercell in r²SCAN, and for the small one in the other two.", "In each of those, force constants were calculated for the guest and its first neighbours, and for any far-moved or spin-bearing atoms and their neighbours, by moves of ±0.02 Å, with symmetry used for equivalent atoms. HSE06 and PBEsol take the change from the small supercell to the large one from r²SCAN. Further out, to about 9 Å, the change in the force constants comes from the defect's strain and the pure crystal's third-order constants.", "Each phonon's rate of scattering is the T-matrix's, which holds to all orders for one defect in an endless crystal (after Mingo and others, 2010). It's averaged over the defect's orientations, multiplied by the concentration, and added to the phonon's other rates. A rate that is given for a frequency is a weighted mean over the phonons within about 12% of it, each scaled to it as the fourth power (or within about 20% and as the square, for the pure crystal's). So near a sharp resonance it can be far from the rate at that very frequency. Mass and bonds interfere, so their separate parts don't add up to the whole. A resonance here is a frequency at which one scattering channel's phase shift rises through an odd multiple of π/2, where that channel scatters as strongly as it can. It may be sharp or very broad, and is counted only if the shift goes on by at least 0.1π before it falls back. The shifts are found with the crystal's spectrum smoothed over about 0.2% of its highest frequency, so a resonance that needs a sharper feature of that spectrum, such as a flat band's edge, isn't counted. In 200 tests on coarser grids of frequencies and wavevectors, 96% gave the same result within 3%. In the others the lowest resonance moved by up to 60%, or was found on only one grid.", "The pure crystal was relaxed in each method, at 0 K and with no thermal expansion. HSE06's was relaxed in r²SCAN with the hybrid's change in the forces and stress added, as found in a supercell of 64 atoms.", "Its harmonic force constants come from moving each atom by ±0.02 Å, in r²SCAN in a supercell of 216 atoms. HSE06's and PBEsol's are those, plus the method's own difference from r²SCAN in 64 atoms. Each supercell has one k-point, away from Γ, and a cutoff of 420 eV. The dipoles' long-range part has VASP's Born charges in PBEsol, and the electronic permittivity in r²SCAN from our DFT code.", "Its third- and fourth-order constants were fitted to the forces in small, randomly shaken supercells, in r²SCAN and in PBEsol. HSE06 has no fit of its own. It takes r²SCAN's, with the third order multiplied by 1.04, the ratio of the two methods' cubic forces in one shaken supercell.", "The conductivity is the lattice's alone, with three-phonon, four-phonon and natural isotope scattering, and is a mean over directions unless one is named. Relaxation times were summed over a mesh of 29,791 wavevectors, except in the three lowest branches, which our own script summed over 6,000 distinct ones that crowd towards Γ. There the three- and four-phonon rates are interpolated, with the three-phonon ones near Γ calculated on meshes two and four times as fine. For longer waves than were calculated, both are taken to fall as the square of the frequency. What the full solution of the Boltzmann equation adds to the relaxation times' result was taken from a mesh of 9,261 wavevectors, and the tunnelling between branches was added."], "known_error": "This method missed our pass mark against measurements at 300 K. For 11 impurities that give few free carriers, r²SCAN's added thermal resistivity is typically off by a factor of 1.6, either way, where the mark was 1.5. The worst three are off by 2.5 to 3, and the conductivity itself typically by 22%. Of 21 pairs of their samples that differ clearly, 15 are in the right order. A twelfth impurity gave no result. No interstitial is in that check. The change in the force constants is cut off beyond the nearest atoms, in every method alike. Against r²SCAN's own forces for a frozen sound wave, on ten dopants, that put the bonds' part of the scattering off by about 10% in the middle of the acoustic band, and by a typical factor of 1.5 (2.7 at worst) at the lowest frequencies tested, either way. Against published calculations of 12 defects, r²SCAN's added resistivity is within 40% for nine. For three shallow dopants it's about two to four times smaller than theirs, which we haven't explained."}, "results": {"r²SCAN": {"mean_conductivity_at_300_K_W_per_m_K": {"pure": 1450, "1e17 per cm³": 1430, "1e18 per cm³": 1330, "1e19 per cm³": 825, "1e20 per cm³": 219, "1e21 per cm³": 42.7}, "defects_per_cm3_that_lower_it_by": {"a tenth": 1.3e+18, "half": 1.4e+19}, "with_1e20_defects_per_cm3": {"fall_at_300_K_percent": 85, "added_thermal_resistivity_at_300_K_m_K_per_kW": 3.9, "conductivity_at_300_K_with_part_of_the_scattering_W_per_m_K": {"the change of the bonds alone, as if the guest had no mass": 136}, "other_conductivities_W_per_m_K": {"at 200 K": {"pure": 2620, "with_defects": 247}, "at 400 K": {"pure": 882, "with_defects": 196}, "at 600 K": {"pure": 435, "with_defects": 157}, "with boundaries that limit free paths to 20 nm, at 300 K": {"pure": 24.7, "with_defects": 21.6}, "with boundaries that limit free paths to 100 nm, at 300 K": {"pure": 111, "with_defects": 69.1}, "with boundaries that limit free paths to 1000 nm, at 300 K": {"pure": 617, "with_defects": 156}}, "below_which_half_of_the_heat_is_carried_by_relaxation_times_at_300_K": {"frequency_THz": {"pure": 5.7}, "free_path_nm": {"pure": 870}}, "mean_scattering_rates_of_phonons_at_300_K_per_ns": {"1.5 THz": {"by_the_defects": 160, "by_their_bonds_alone": 0.81, "in_the_pure_crystal": 3.8}, "2 THz": {"by_the_defects": 21, "by_their_bonds_alone": 3.2, "in_the_pure_crystal": 7.9}, "3 THz": {"by_the_defects": 8.3, "by_their_bonds_alone": 42, "in_the_pure_crystal": 8.1}, "4 THz": {"by_the_defects": 14, "by_their_bonds_alone": 130, "in_the_pure_crystal": 4.7}, "6 THz": {"by_the_defects": 29, "by_their_bonds_alone": 47, "in_the_pure_crystal": 3.8}, "8 THz": {"by_the_defects": 25, "by_their_bonds_alone": 68, "in_the_pure_crystal": 9.2}}}, "lowest_resonance": {"frequency_THz": 1.6}, "the_guest's_neighbours": [{"to": "4 B", "distance_Å": 2.12, "stretching_constant_eV_per_Å2": 3.7}, {"to": "6 As", "distance_Å": 2.46, "stretching_constant_eV_per_Å2": 2.6}], "principal_stiffnesses_against_moving_that_atom_alone_eV_per_Å2": {"Ni": [3.0, 3.0, 3.0]}}, "HSE06": {"mean_conductivity_at_300_K_W_per_m_K": {"pure": 1620, "1e17 per cm³": 1600, "1e18 per cm³": 1480, "1e19 per cm³": 881, "1e20 per cm³": 227, "1e21 per cm³": 49.5}, "defects_per_cm3_that_lower_it_by": {"a tenth": 1.2e+18, "half": 1.2e+19}, "with_1e20_defects_per_cm3": {"fall_at_300_K_percent": 86, "added_thermal_resistivity_at_300_K_m_K_per_kW": 3.8, "conductivity_at_300_K_with_part_of_the_scattering_W_per_m_K": {"the change of the bonds alone, as if the guest had no mass": 180}, "other_conductivities_W_per_m_K": {"at 200 K": {"pure": 2810, "with_defects": 261}, "at 400 K": {"pure": 1010, "with_defects": 203}, "at 600 K": {"pure": 505, "with_defects": 165}, "with boundaries that limit free paths to 20 nm, at 300 K": {"pure": 25.3, "with_defects": 22.0}, "with boundaries that limit free paths to 100 nm, at 300 K": {"pure": 114, "with_defects": 70.4}, "with boundaries that limit free paths to 1000 nm, at 300 K": {"pure": 657, "with_defects": 158}}, "below_which_half_of_the_heat_is_carried_by_relaxation_times_at_300_K": {"frequency_THz": {"pure": 5.8}, "free_path_nm": {"pure": 960}}, "mean_scattering_rates_of_phonons_at_300_K_per_ns": {"1.5 THz": {"by_the_defects": 2.1, "by_their_bonds_alone": 0.31, "in_the_pure_crystal": 3.2}, "2 THz": {"by_the_defects": 280, "by_their_bonds_alone": 1.1, "in_the_pure_crystal": 6.8}, "3 THz": {"by_the_defects": 15, "by_their_bonds_alone": 9.9, "in_the_pure_crystal": 7.6}, "4 THz": {"by_the_defects": 16, "by_their_bonds_alone": 69, "in_the_pure_crystal": 4.7}, "6 THz": {"by_the_defects": 28, "by_their_bonds_alone": 38, "in_the_pure_crystal": 3.5}, "8 THz": {"by_the_defects": 24, "by_their_bonds_alone": 60, "in_the_pure_crystal": 8.4}}}, "lowest_resonance": {"frequency_THz": 2.1}, "the_guest's_neighbours": [{"to": "4 B", "distance_Å": 2.11, "stretching_constant_eV_per_Å2": 3.8}, {"to": "6 As", "distance_Å": 2.45, "stretching_constant_eV_per_Å2": 2.8}], "principal_stiffnesses_against_moving_that_atom_alone_eV_per_Å2": {"Ni": [3.4, 3.4, 3.4]}}, "PBEsol": {"mean_conductivity_at_300_K_W_per_m_K": {"pure": 1250, "1e17 per cm³": 1240, "1e18 per cm³": 1160, "1e19 per cm³": 730, "1e20 per cm³": 201, "1e21 per cm³": 44.2}, "defects_per_cm3_that_lower_it_by": {"a tenth": 1.4e+18, "half": 1.5e+19}, "with_1e20_defects_per_cm3": {"fall_at_300_K_percent": 84, "added_thermal_resistivity_at_300_K_m_K_per_kW": 4.2, "conductivity_at_300_K_with_part_of_the_scattering_W_per_m_K": {"the change of the bonds alone, as if the guest had no mass": 166}, "other_conductivities_W_per_m_K": {"at 200 K": {"pure": 2250, "with_defects": 233}, "at 400 K": {"pure": 770, "with_defects": 177}, "at 600 K": {"pure": 382, "with_defects": 140}, "with boundaries that limit free paths to 20 nm, at 300 K": {"pure": 24.3, "with_defects": 20.8}, "with boundaries that limit free paths to 100 nm, at 300 K": {"pure": 108, "with_defects": 64.5}, "with boundaries that limit free paths to 1000 nm, at 300 K": {"pure": 569, "with_defects": 139}}, "below_which_half_of_the_heat_is_carried_by_relaxation_times_at_300_K": {"frequency_THz": {"pure": 5.4}, "free_path_nm": {"pure": 840}}, "mean_scattering_rates_of_phonons_at_300_K_per_ns": {"1.5 THz": {"by_the_defects": 3.8, "by_their_bonds_alone": 0.5, "in_the_pure_crystal": 3.5}, "2 THz": {"by_the_defects": 420, "by_their_bonds_alone": 1.9, "in_the_pure_crystal": 7.3}, "3 THz": {"by_the_defects": 17, "by_their_bonds_alone": 22, "in_the_pure_crystal": 6.9}, "4 THz": {"by_the_defects": 21, "by_their_bonds_alone": 86, "in_the_pure_crystal": 4.9}, "6 THz": {"by_the_defects": 26, "by_their_bonds_alone": 34, "in_the_pure_crystal": 4.0}, "8 THz": {"by_the_defects": 29, "by_their_bonds_alone": 56, "in_the_pure_crystal": 11}}}, "lowest_resonance": {"frequency_THz": 2.0}, "the_guest's_neighbours": [{"to": "4 B", "distance_Å": 2.11, "stretching_constant_eV_per_Å2": 4.0}, {"to": "6 As", "distance_Å": 2.45, "stretching_constant_eV_per_Å2": 2.8}], "principal_stiffnesses_against_moving_that_atom_alone_eV_per_Å2": {"Ni": [3.7, 3.7, 3.7]}}}, "agreement": "At 300 K, 1e20 of these defects per cm³ lower the mean conductivity by 85% in r²SCAN, 86% in HSE06 and 84% in PBEsol. So the methods agree closely on the added resistivity, whose largest value is 1.11 times the smallest. The lowest resonance is at 1.6 THz in r²SCAN, 2.1 THz in HSE06 and 2.0 THz in PBEsol.", "structure": {"host": {"cell_in_Å": {"r²SCAN": {"a": 4.787}, "HSE06": {"a": 4.768}, "PBEsol": {"a": 4.778}}, "sites_in_r²SCAN": [["B", "4a", 0.0, 0.0, 0.0], ["As", "4c", 0.25, 0.25, 0.25]], "starting_structure": "a measured one from the Crystallography Open Database"}, "the_guest's_place_in_r²SCAN_as_fractions_of_the_cell": [0.25, 0.25, 0.75], "nearby_atoms_in_r²SCAN_in_Å_from_the_guest_with_x_along_a_and_y_in_the_plane_of_a_and_b": [["Ni", 0.0, 0.0, 0.0], ["B", -1.22, -1.22, 1.22], ["B", 1.22, 1.22, 1.22], ["B", -1.22, 1.22, -1.22], ["B", 1.22, -1.22, -1.22], ["As", 0.0, 0.0, 2.46], ["As", -2.46, 0.0, 0.0], ["As", 0.0, 2.46, 0.0], ["As", 0.0, -2.46, 0.0], ["As", 2.46, 0.0, 0.0], ["As", 0.0, 0.0, -2.46]]}, "notes": {"on all the methods": ["These values are for this defect alone, spread at random, with no clusters or precipitates. The higher concentrations may be far more than the crystal can dissolve.", "Spin–orbit coupling is left out.", "In r²SCAN, the added resistivity at 1e20 per cm³ changes by 3.1% without the finest mesh of wavevectors, by relaxation times.", "The pure crystal's own force constants and scattering rates were calculated once beforehand, in 80 core-hours, which the runs below leave out."], "on r²SCAN": ["The guest is held so loosely that it would move by 0.19 Å (root mean square) along its softest direction at 300 K, against 0.06 Å in the pure crystal. Harmonic force constants describe that poorly, so these values are rough.", "Left free, it lost some of the symmetry of r²SCAN's structure in the small supercell, but gained under 1 meV by that. The single k-point lacks that symmetry too and is the likely cause, so it was relaxed again with the symmetry held, and that is the structure used."], "on HSE06": ["Left free, it lost some of the symmetry of r²SCAN's structure in the small supercell, but gained under 1 meV by that. The single k-point lacks that symmetry too and is the likely cause, so it was relaxed again with the symmetry held, and that is the structure used."]}, "run_times": ["r²SCAN relaxation in VASP, 3 runs (65 to 217 atoms): 567 to 1,535 s each on 32 vCPUs (AMD EPYC).", "r²SCAN relaxation in VASP (65 atoms): 166 s on 16 vCPUs (AMD EPYC).", "r²SCAN force constants in VASP (65 atoms): 566 s on 16 vCPUs (Intel Xeon).", "the change in the force constants, and the supercell's stability, 4 runs: 1 to 3 s each on 4 vCPUs (AMD EPYC).", "r²SCAN force constants in VASP, 2 runs (217 atoms): 780 to 1,778 s each on 32 vCPUs (AMD EPYC).", "the T-matrix, and the Boltzmann equation in phono3py, 3 runs: 268 to 364 s each on 16 vCPUs (AMD EPYC, Intel Xeon).", "the scattering's phase shifts, for any resonances, 3 runs: 68 to 102 s each on 16 vCPUs (Intel Xeon).", "HSE06 relaxation in VASP, 2 runs (65 atoms): 701 to 805 s each on 16 vCPUs (AMD EPYC).", "HSE06 force constants in VASP (65 atoms): 2,661 s on 16 vCPUs (AMD EPYC).", "PBEsol relaxation in VASP (65 atoms): 83 s on 16 vCPUs (Intel Xeon).", "PBEsol force constants in VASP (65 atoms): 169 s on 16 vCPUs (Intel Xeon)."]}